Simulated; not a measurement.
{"material": "amorphous Sc₂O₃", "defect": "Ga in place of Sc", "method": "These results are calculated by density functional theory, in the hybrid HSE06 unless a key names another functional. The film is modelled by 6 periodic cells, with no surface, which were chosen from 11 for a low energy and a wide gap. First the learned potential PET-MAD-S 1.6 quenched them from the melt at about 300 K/ps, with springs to keep hot anions from pairing. r²SCAN then aged each by keeping whichever of over 100 local disturbances lowered it, and r²SCAN+rVV10 relaxed it to zero stress. Plain r²SCAN then relaxed its atoms once more. Each site is a random Sc atom of a cell. The film only relaxes about the defect, and isn't melted or annealed with it, so an impurity that was there during growth may be bonded otherwise. Our plane-wave PAW DFT code relaxed each charge at fixed volume and spin, first in r²SCAN (500 eV) from distorted starts and from the neighbouring charges' structures, and then in HSE06 (450 eV) from the best of those, at Γ. Spin–orbit coupling and zero-point motion are left out. Charged cells have Kumagai and Oba's correction, and vertical levels that of Gake et al., both in our own code, with the film's dielectric constants from perturbation theory in r²SCAN, at Γ in one to three of its cells.", "known_error": "In our tests, mostly on vacancies, H and main-group guests in oxides and nitrides, a site's thermodynamic level in HSE06 moved by 0.05 eV in VASP at the same structures (root mean square), by 0.2 in a cell four times as large, and by 0.2 with 60% more starts, which moved a mean of six sites by 0.1. Most hardly moved, and a few by 1 eV or more. Those starts moved HSE06's vertical levels by 0.4 eV, and formation energies in both HSE06 and r²SCAN by 0.2, apart from two sites in Si₃N₄. Where we compared them, HSE06's gaps of such cells lay from about 1.5 eV under measured ones (SiO₂ and AlN) to about 1 over (Nb₂O₅), so whether a level near an edge is in a real film's gap isn't settled.", "check_against_measurements": "In HSE06, eleven vertical levels in amorphous oxides were 0.9 eV from measured absorption, photoemission and detrapping energies (root mean square), which misses our bar of 0.6, though an absorption also has the attraction that these leave out. The error in a change was 1.2 eV, against 2.1 for predicting none. HSE06's thermodynamic levels in two silicate glasses failed against redox potentials in melts: under 80% of pairs were in order, and changes were worse than predicting none. A melt compensates each charge and these cells don't, and the errors follow the defect's charge, by about 1 eV for each unit.", "definitions": "A level is the Fermi level at which two relaxed charges are equal in energy, whatever barrier lies between them. A vertical level keeps the atoms of its first charge, and has no attraction between electron and hole. Each method's edges are its own highest filled and lowest empty levels of the same cell with nothing added. They can be tail states, and they and the film's own traps can lie on the miscoordinated atoms that a fast quench leaves. U is the level at which a charge gains an electron less that at which it loses one. It is given only at sites where every carrier is on or beside the defect, and the spin on the Ga changes in both steps with no bond between anions made or broken, so its mean needn't be the difference of the mean levels. A carrier counts as spread if under about half of it lies in a sphere of 15 atoms' volume. So small a cell can't hold a shallow, hydrogen-like state. A state with no unpaired electron is spin-restricted. Each method has its own state of each charge, which is the lowest that it found, except that one with a spread carrier has to be 0.7 eV lower to count, and one with a carrier trapped elsewhere 0.5 eV. Charges that weren't tried can be lower, as the film itself can trap further carriers. A bond is any contact within 0.45 Å of the covalent radii's sum that no third atom bridges at over 80°. Formation energies have the Fermi level at the method's own valence edge, and exchange atoms with α-Ga and hcp Sc. They leave out what the glass itself gained, where undoing the defect shows a gain. If the Ga held all the change, its formal valence would be the charge plus 3.", "charges_tried": ["+1", "0", "−1", "−2"], "sites": 6, "levels": [{"charges": "+1/0", "above_valence_edge_in_hse06_ev": {"mean": 0.77, "standard_deviation": 0.13, "sites": 6}, "below_conduction_edge_in_hse06_ev": {"mean": 4.72, "standard_deviation": 0.21, "sites": 6}, "above_valence_edge_by_site_in_hse06_ev": [0.64, 0.82, 0.81, 0.59, 0.79, 0.94], "above_valence_edge_where_all_carriers_are_on_or_beside_the_defect_in_hse06_ev": {"mean": 0.75, "standard_deviation": 0.16, "sites": 4}, "above_valence_edge_in_r2scan_ev": {"mean": 0.13, "standard_deviation": 0.1, "sites": 6}, "notes_on_hse06": ["At 4 of the 6 sites the spin changes on the atoms beside the Ga, and hardly on the Ga itself.", "At 2 of the 6 sites a carrier lies mainly on the film's atoms beyond the defect's first neighbours at charge +1, in a trap that the film has anyway or that the defect made."]}, {"charges": "0/−1", "above_valence_edge_in_hse06_ev": {"mean": 5.06, "standard_deviation": 0.2, "sites": 6}, "below_conduction_edge_in_hse06_ev": {"mean": 0.43, "standard_deviation": 0.1, "sites": 6}, "above_valence_edge_by_site_in_hse06_ev": [5.31, 5.13, 4.75, 5.14, 4.9, 5.11], "above_valence_edge_where_all_carriers_are_on_or_beside_the_defect_in_hse06_ev": {"mean": 5.11, "standard_deviation": 0.17, "sites": 4}, "above_valence_edge_in_r2scan_ev": {"mean": 4.17, "standard_deviation": 0.2, "sites": 6}, "notes_on_hse06": ["At 2 of the 6 sites a carrier lies mainly on the film's atoms beyond the defect's first neighbours at charge −1, in a trap that the film has anyway or that the defect made."]}, {"charges": "−1/−2", "above_valence_edge_in_hse06_ev": {"mean": 4.14, "standard_deviation": 0.55, "sites": 6}, "below_conduction_edge_in_hse06_ev": {"mean": 1.35, "standard_deviation": 0.47, "sites": 6}, "above_valence_edge_by_site_in_hse06_ev": [4.45, 4.38, 3.62, 4.97, 3.74, 3.67], "above_valence_edge_where_all_carriers_are_on_or_beside_the_defect_in_hse06_ev": {"mean": 4.06, "standard_deviation": 0.41, "sites": 4}, "above_valence_edge_in_r2scan_ev": {"mean": 3.36, "standard_deviation": 0.56, "sites": 6}, "notes_on_hse06": ["At 2 of the 6 sites a carrier lies mainly on the film's atoms beyond the defect's first neighbours at charge −1, in a trap that the film has anyway or that the defect made."]}, {"charges": "0/−2", "above_valence_edge_in_hse06_ev": {"mean": 4.6, "standard_deviation": 0.35, "sites": 6}, "below_conduction_edge_in_hse06_ev": {"mean": 0.89, "standard_deviation": 0.26, "sites": 6}, "above_valence_edge_by_site_in_hse06_ev": [4.88, 4.75, 4.19, 5.06, 4.32, 4.39], "above_valence_edge_in_r2scan_ev": {"mean": 3.77, "standard_deviation": 0.34, "sites": 6}}], "vertical_levels": [{"from_charge": "+1", "to_charge": "0", "above_valence_edge_in_hse06_ev": {"mean": 2.24, "standard_deviation": 0.25, "sites": 4}, "below_conduction_edge_in_hse06_ev": {"mean": 3.24, "standard_deviation": 0.29, "sites": 4}, "above_valence_edge_by_site_in_hse06_ev": [2.05, null, 2.22, 2.1, null, 2.6], "notes_on_hse06": ["At 2 of the 6 sites there is no value, as a carrier lay away from the defect, the orbital nearest the gap wasn't the defect's, the changed state wasn't found on it, or a calculation failed. The mean leaves such sites out."]}, {"from_charge": "−1", "to_charge": "0", "above_valence_edge_in_hse06_ev": {"mean": 3.22, "standard_deviation": 0.3, "sites": 4}, "below_conduction_edge_in_hse06_ev": {"mean": 2.3, "standard_deviation": 0.27, "sites": 4}, "above_valence_edge_by_site_in_hse06_ev": [3.43, 3.08, null, null, 2.87, 3.51], "notes_on_hse06": ["At 2 of the 6 sites there is no value, as a carrier lay away from the defect, the orbital nearest the gap wasn't the defect's, the changed state wasn't found on it, or a calculation failed. The mean leaves such sites out."]}, {"from_charge": "−1", "to_charge": "−2", "above_valence_edge_in_hse06_ev": {"mean": 5.53, "standard_deviation": 0.22, "sites": 3}, "below_conduction_edge_in_hse06_ev": {"mean": -0.03, "standard_deviation": 0.11, "sites": 3}, "above_valence_edge_by_site_in_hse06_ev": [null, 5.65, null, null, 5.27, 5.67], "notes_on_hse06": ["At 3 of the 6 sites there is no value, as a carrier lay away from the defect, the orbital nearest the gap wasn't the defect's, the changed state wasn't found on it, or a calculation failed. The mean leaves such sites out.", "At 1 of the 6 sites it lies within the conduction band."]}, {"from_charge": "−2", "to_charge": "−1", "above_valence_edge_in_hse06_ev": {"mean": 2.37, "standard_deviation": 0.52, "sites": 6}, "below_conduction_edge_in_hse06_ev": {"mean": 3.12, "standard_deviation": 0.41, "sites": 6}, "above_valence_edge_by_site_in_hse06_ev": [2.79, 2.95, 1.56, 2.61, 2.26, 2.04]}], "u_by_charge_in_hse06_ev": {"−1": {"mean": -1.05, "standard_deviation": 0.31, "sites": 4}}, "states_in_hse06": [{"charge": "+1", "sites_by_where_its_carriers_lie": {"on or beside the defect": 4, "some trapped elsewhere in the film": 2}, "sites_where_it_is_the_lowest_of_the_charges_tried_somewhere_in_the_gap": 6, "sites_by_unpaired_electrons": {"1": 6}, "sites_by_element_with_most_spin": {"O": 6}, "the_guests_spin_and_bonds_are_of": "the 4 of these sites with no carrier elsewhere", "spin_on_the_added_Ga_where_the_state_has_unpaired_electrons": {"mean": 0.0, "standard_deviation": 0.0, "sites": 4}, "bonds_of_the_added_Ga": {"O": {"mean_number": 5.2, "mean_length_angstrom": 1.97}}, "formation_energy_in_r2scan_ev": {"mean": 4.33, "standard_deviation": 0.37, "sites": 6}}, {"charge": "0", "sites_where_it_is_the_lowest_of_the_charges_tried_somewhere_in_the_gap": 6, "sites_by_unpaired_electrons": {"0": 6}, "bonds_of_the_added_Ga": {"O": {"mean_number": 4.8, "mean_length_angstrom": 1.95}}, "formation_energy_in_r2scan_ev": {"mean": 4.46, "standard_deviation": 0.39, "sites": 6}}, {"charge": "−1", "sites_by_where_its_carriers_lie": {"on or beside the defect": 4, "some trapped elsewhere in the film": 2}, "sites_where_it_is_the_lowest_of_the_charges_tried_somewhere_in_the_gap": 0, "sites_by_unpaired_electrons": {"1": 6}, "sites_by_element_with_most_spin": {"Ga": 4, "Sc": 2}, "the_guests_spin_and_bonds_are_of": "the 4 of these sites with no carrier elsewhere", "spin_on_the_added_Ga_where_the_state_has_unpaired_electrons": {"mean": 0.42, "standard_deviation": 0.08, "sites": 4}, "bonds_of_the_added_Ga": {"O": {"mean_number": 3.8, "mean_length_angstrom": 1.99}, "Sc": {"mean_number": 0.2, "mean_length_angstrom": 3.34}}, "formation_energy_in_r2scan_ev": {"mean": 8.63, "standard_deviation": 0.25, "sites": 6}}, {"charge": "−2", "sites_by_where_its_carriers_lie": {"on or beside the defect": 6}, "sites_where_it_is_the_lowest_of_the_charges_tried_somewhere_in_the_gap": 6, "sites_by_unpaired_electrons": {"0": 6}, "bonds_of_the_added_Ga": {"O": {"mean_number": 2.8, "mean_length_angstrom": 2.06}, "Sc": {"mean_number": 1.2, "mean_length_angstrom": 2.93}}, "formation_energy_in_r2scan_ev": {"mean": 11.99, "standard_deviation": 0.55, "sites": 6}}], "film": {"cells": 6, "atoms_in_a_cell": {"O": 63, "Sc": 42}, "atoms_of_all_its_cells_by_number_of_bonds_in_r2scan": {"O": {"3": 54, "4": 289, "5": 35}, "Sc": {"5": 50, "6": 171, "7": 31}}, "density_in_r2scan_rvv10_g_per_cm3": 3.82, "static_dielectric_constant_in_r2scan": 20.23, "electronic_dielectric_constant_in_r2scan": 4.37, "gap_in_hse06_ev": 5.48, "gap_in_r2scan_ev": 4.2, "cells_found_to_trap_one_hole_stably_with_nothing_added_in_hse06": "6 of 6", "level_of_that_hole_above_valence_edge_in_hse06_ev": {"mean": 0.9, "standard_deviation": 0.07, "sites": 6}, "cells_found_to_trap_one_electron_stably_with_nothing_added_in_hse06": "6 of 6", "level_of_that_electron_above_valence_edge_in_hse06_ev": {"mean": 4.99, "standard_deviation": 0.14, "sites": 6}}, "run_times": ["a batch of r²SCAN relaxations in our DFT code, 119 runs (105 atoms): 13 to 691 s each on 16 vCPUs (AMD EPYC, Intel Xeon).", "a batch of HSE06 relaxations in our DFT code, 42 runs (105 atoms): 32 to 1,258 s each on 16 vCPUs (AMD EPYC).", "a batch of HSE06 single points in our DFT code, 6 runs (105 atoms): 97 to 191 s each on 16 vCPUs (AMD EPYC)."]}